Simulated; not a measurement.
{"formula": "BaYb2CuO5", "space_group": "Pnma", "property": "the electronic and static permittivities, Born charges and optical vibrations at Γ", "method": {"name": "the dielectric response, starting from the crystal as relaxed in B3LYP", "program": "our DFT code", "run_in": "B3LYP", "as_run": ["Our DFT code calculated the response to a field and the vibrations at Γ by perturbation theory in B3LYP, for the relaxed crystal, in its magnetic order. The force constants come from a coarser k-mesh than usual, on which soft polar vibrations come out too soft."], "by_quantity": ["birefringence: B3LYP, of the electrons alone, at long wavelengths; in size", "refractive index: B3LYP, of the electrons alone, at long wavelengths"], "in_general": "Perturbation theory gives the electronic permittivity and, except in most magnets, the Born charges. Where it can't take the ground state's functional, another stands in. Harmonic vibrations give the ions' part. Against measurements, r²SCAN's electronic permittivity was typically 5% off (HSE06's 2%), at worst 31% high or 66% low, and the top frequency 3%. Across 120 crystals, r²SCAN's static permittivity was typically 4% off below 20, and 21% above. Our DFT code gives the electrons' response and force constants. A repeat uses VASP. Our own scripts take slopes where runs give only forces or Berry phases, impose symmetry and sum rules, find the modes, and apply Gonze and Lee's formulas."}, "notes": ["Our DFT code calculated the response to a field and the vibrations at Γ by perturbation theory in B3LYP, for the relaxed crystal, in its magnetic order. The force constants come from a coarser k-mesh than usual, on which soft polar vibrations come out too soft."], "structure": {"cell": {"a": 12.147, "b": 5.658, "c": 7.199}, "sites": [["Ba", "4c", 0.0963, 0.25, 0.0688], ["Yb", "4c", 0.2135, 0.25, 0.6138], ["Yb", "4c", 0.4271, 0.25, 0.8952], ["Cu", "4c", 0.3397, 0.25, 0.2813], ["O", "4c", 0.4007, 0.25, 0.586], ["O", "8d", 0.0696, 0.505, 0.6577], ["O", "8d", 0.229, 0.0033, 0.3564]], "relaxed_in": "B3LYP", "starting_structure": "a measured one from the Crystallography Open Database"}, "values": {"electronic_permittivity": 4.3, "static_permittivity": 19.5, "refractive_index": 2.073, "birefringence": 0.068, "lowest_optical_vibration_at_Γ_in_cm⁻¹": 58, "highest_vibration_at_Γ_without_the_longitudinal_shift_in_cm⁻¹": 604, "highest_vibration_at_Γ_with_the_longitudinal_shift_in_cm⁻¹": 608}, "notes_on_the_results": {"notes": ["Electronic permittivity ε∞, with the ions held: 4.38 along a, 4.40 along b and 4.12 along c, with a mean of 4.30. Well below the gap and above the vibrations, the mean gives a refractive index of 2.073, and the birefringence is 0.068.", "Born charges in e, as means over directions, with their range over an element's sites: Ba +2.78, Yb +3.60 to +3.94, Cu +1.79, O −2.60 to −2.37.", "Static permittivity, with the ions free and the cell held: 17.5 along a, 19.8 along b and 21.1 along c, with a mean of 19.5. Of the 15.2 that the ions add to the mean, 2.70 comes from the vibration at 255 cm⁻¹ (kinetic energy 71% O and 24% Yb), 2.27 from that at 185 cm⁻¹ (61% O, 21% Cu and 19% Yb) and 1.88 from that at 87 cm⁻¹ (73% Ba and 16% Yb). The lowest vibration that adds 0.1 or more is at 87 cm⁻¹ (53% Ba and 42% Yb), and adds 0.11. The polar vibrations' mean frequency, weighted by what each adds and taken over inverse squares, is 155 cm⁻¹.", "Optical vibrations at Γ, without the longitudinal shift, run from 58 to 604 cm⁻¹, and number 105. The lowest one's kinetic energy is 58% Yb, 16% Ba, 15% O and 11% Cu, and the highest one's 100% O. With the field that a long polar wave brings, the highest frequency in any direction is 608 cm⁻¹."]}, "run_times": {"this_calculation": ["Our DFT code, B3LYP DFPT Γ-point phonons with their ground state (36 atoms, 8 k-points, spin-polarised): 4.1 h on 32 vCPUs (AMD EPYC).", "Our DFT code, B3LYP single point (36 atoms, 16 k-points, spin-polarised): 49 min on 16 vCPUs (Intel Xeon).", "Our DFT code, B3LYP DFPT permittivity and Born charges with their ground state (36 atoms, 16 k-points, spin-polarised): 2.8 h on 32 vCPUs (Intel Xeon).", "Together these used 235 vCPU-hours."]}}